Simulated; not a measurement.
{"formula": "NaCa3RuO6", "space_group": "R-3c", "property": "band gap and magnetic moments under pressure", "method": {"name": "r²SCAN, from cells of slightly less and more volume with the shape and atoms relaxed, at 0 K", "program": "dft", "known_error": "In our tests of r²SCAN on nine mostly stiff crystals without moments, the gap's dE/d ln V was on average 1.0 eV from the measured one and its dE/dP 7 meV per GPa, though a soft crystal's error per GPa can be many times that, and those tests say nothing of a magnet's slopes."}, "notes": ["The remaining notes are on the crystal's structure and ground state.", "r²SCAN can choose the wrong magnetic order, or give one to a crystal that really has none."], "caution": "Some of these results are doubtful; see the notes after them.", "values": {"gap_slope_with_pressure_meV_per_GPa": -4.9, "gap_slope_with_log_volume_eV": 0.55, "least_direct_gap_slope_with_log_volume_eV": 0.67, "log_moment_slope_with_log_volume": 0.14, "hydrostatic_bulk_modulus_GPa": 113}, "structure": {"cell": {"a": 9.209, "c": 11.133}, "sites": [["Na", "6a", 0, 0, 0.25], ["Ca", "18e", 0.3557, 0, 0.25], ["Ru", "6b", 0, 0, 0], ["O", "36f", 0.0309, 0.1886, 0.3999]], "relaxed_in": "r²SCAN", "starting_structure": "a calculated one from the Materials Project"}, "ground_state": {"method": "r²SCAN", "program": "dft", "energy_above_hull_meV_per_atom": 0, "band_gap_eV": 1.52, "magnetic_order": "antiferromagnetic"}, "notes_on_the_results": {"notes": ["With 2% less and more volume (steps of 0.02 in ln V), and the shape and atoms relaxed, in the same magnetic order, the pressure changes by +2.36 and −2.16 GPa, which is a bulk modulus of 113 GPa. Each 1% of volume changes a by 0.34% and c by 0.31%.", "The r²SCAN gap changes by −11 meV when squeezed and by +11 meV when stretched, so dE/d ln V is 0.55 eV and dE/dP is −4.9 meV per GPa.", "The least direct gap changes by −14 meV when squeezed and by +13 meV when stretched, so its dE/d ln V is 0.67 eV and its dE/dP is −5.9 meV per GPa.", "The integral of the spin density's size, which is 0.27 μB per atom, changes by −0.29% when squeezed and by +0.28% when stretched, so d ln m/d ln V is 0.14.", "A slope of under 1 eV in the volume is within the method's error, so even its sign is unsure.", "The remaining notes are on the crystal's structure and ground state.", "Without a U, the gap in r²SCAN of a compound with moments on an open d shell can be several times too narrow.", "The ground state leaves out spin–orbit coupling, which is strong on Ru, and can change or remove the moments, and with them the order and any gap."]}, "run_times": {"this_property": ["r²SCAN relaxation in a fixed cell, 5 runs (22 atoms, 128 k-points, spin-polarised): from 15 s (2 steps) to 27 s (3 steps) on 16 vCPUs (AMD EPYC), summing to 98 s.", "r²SCAN single point with band energies, 3 runs (22 atoms, 128 k-points, bands at 28 k-points, spin-polarised): 16 to 19 s each on 16 vCPUs (AMD EPYC), summing to 53 s.", "Together these used 40 vCPU-minutes."]}}